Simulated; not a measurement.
{"material": "amorphous Si₇₀H₁₆N₁₄ at 2.475 g/cm³", "family": "covalent amorphous films", "design": {"base": "Si", "second": "N", "second_percent": 14, "third": "H", "third_percent": 16, "fourth": null, "fourth_percent": 0, "packing": 104}, "nominal_atomic_percent": {"H": 16.0, "N": 14.0, "Si": 70.0}, "method": "One cell of this glass, which learned potentials quenched from the melt and DFT then relaxed. One cell's values scatter about the glass's. Springs hindered gas molecules from forming while it was hot, and where there is Si they also hinder any O from bonding to C or H. The density is an input. So fast a quench leaves far more dangling bonds than a real film has, and the composition may really crystallise or unmix. VASP then calculated the cells in r²SCAN+rVV10 at one k-point, without spin. A cell counts as relaxed if no force is over 0.15 eV/Å. A learned potential proposes how the ions follow a strain or a field, and directions in which it slides are pinned. That can leave one cell's modulus a fifth too high. The moduli are Voigt's averages, an upper bound. Neighbours are counted within 0.4 Å of the sum of their covalent radii but not across four-membered rings, and their means are over the atoms other than hydrogen. The mean bond length averages each kind of bond's median, and leaves out bonds to hydrogen. The formation energy is from the elements' crystals and molecules, whose runs had their own cutoff and k-meshes, with no correction. The electrons' responses are plain r²SCAN's. The spectrum is of independent electrons on a finer mesh, with the empty bands raised by HSE06's shift. The index is at 633 nm, from ε∞ in a finite field, with that spectrum's dispersion. A defect's absorption can pull a cell's index below √ε∞.", "check_against_measurements": {"summary": "Against measurements on deposited films, at their measured densities, this method's mean error, and its root-mean-square error in a change, were: Young's modulus 15% high and 31% (9 cases, and 4 with no value); index 31% high and 76% (10 cases, and 7 with no value); dielectric constant κ 4% low and 23% (13 cases, and 1 with no value). Over amorphous materials of all sorts, they were 1% high and 2% for 50 bond lengths, and 1% high and 13% for 53 coordination numbers. The index did no better than predicting no change. No formation energy or thermal conductivity was compared.", "properties": {"Young's modulus": {"bar": "missed, with an error in a change of 31%, against a bar of 22% and 143% for predicting no change", "least_change_taken_as_resolved": "37%"}, "dielectric constant κ": {"bar": "missed, with an error in a change of 23%, against a bar of 15% and 40% for predicting no change", "least_change_taken_as_resolved": "27%"}, "mean bond length": {"bar": "missed, with an error in a change of 2.7% among films, against a bar of 2% and 22% for predicting no change", "least_change_taken_as_resolved": "4%"}, "mean coordination number": {"bar": "missed, with an error in a change of 13% (15% among films), against a bar of 10% and 69% for predicting no change", "least_change_taken_as_resolved": "17%"}}, "failed": {"refractive index": "an error in a change of 76%, against a bar of 3.5% and 18% for predicting no change"}}, "atoms_in_the_cell": {"H": 18, "N": 16, "Si": 79}, "density_g_per_cm3": 2.475, "youngs_modulus_gpa": 113.355, "mean_coordination": 3.811, "mean_bond_length_angstrom": 2.185, "formation_energy_ev_per_atom": -0.025, "pressure_gpa": 3.275, "bulk_modulus_gpa": 91.24, "shear_modulus_gpa": 43.836, "hse06_gap_between_levels_at_gamma_ev": 0.346, "failures": ["It gave no response to a field. Its gap in r²SCAN is under 0.25 eV, which is too narrow for a finite field."], "structure_from_the_learned_potential": {"cubic_cell_side_angstrom": 11.819, "positions_angstrom": {"H": [[3.055, 1.253, 6.101], [2.531, 1.048, 8.38], [3.101, 11.32, 10.166], [2.836, 2.925, 8.061], [6.027, 4.426, 2.992], [6.116, 10.72, 4.773], [3.968, 0.952, 0.455], [8.802, 0.13, 4.11], [11.387, 8.705, 2.181], [4.253, 5.943, 7.203], [3.953, 0.16, 4.523], [11.282, 8.858, 11.54], [5.86, 6.62, 10.184], [1.59, 0.521, 4.756], [5.248, 1.503, 6.136], [8.501, 10.56, 0.204], [5.819, 2.352, 1.669], [0.873, 0.454, 9.247]], "N": [[10.259, 1.274, 0.322], [0.609, 11.151, 0.333], [9.563, 8.96, 4.009], [6.914, 8.249, 4.466], [0.301, 0.94, 2.531], [3.514, 3.575, 7.674], [10.158, 10.924, 2.048], [1.82, 5.351, 6.33], [5.2, 11.81, 2.327], [7.871, 0.766, 1.703], [7.473, 10.087, 2.529], [0.095, 10.399, 4.135], [2.962, 1.988, 2.991], [8.288, 7.436, 2.105], [2.453, 11.112, 2.6], [6.687, 1.746, 4.022]], "Si": [[10.769, 9.701, 3.074], [6.023, 10.169, 11.294], [6.555, 4.681, 1.612], [6.228, 9.433, 5.54], [3.047, 0.29, 7.212], [5.599, 2.547, 5.132], [11.359, 1.035, 8.949], [1.27, 9.275, 9.092], [7.257, 11.433, 7.751], [6.383, 1.236, 2.425], [1.76, 4.948, 11.622], [1.538, 3.817, 5.502], [4.995, 11.238, 8.125], [6.636, 7.907, 11.023], [9.545, 3.276, 3.868], [1.685, 8.151, 1.545], [3.437, 3.175, 4.23], [11.754, 10.114, 10.894], [6.495, 4.241, 6.463], [1.42, 7.03, 3.656], [9.854, 8.716, 5.72], [1.341, 2.325, 2.278], [8.039, 8.67, 3.283], [5.023, 3.939, 0.064], [5.746, 4.939, 9.927], [10.467, 6.36, 10.919], [5.152, 3.41, 8.239], [8.063, 9.368, 7.083], [11.74, 7.8, 7.858], [11.661, 5.826, 9.019], [8.609, 1.859, 0.607], [2.121, 5.974, 9.593], [1.422, 7.053, 6.048], [11.076, 2.321, 10.95], [3.643, 10.291, 11.11], [1.46, 2.693, 11.752], [10.768, 0.673, 6.655], [4.949, 8.211, 2.338], [6.512, 7.61, 7.443], [9.828, 9.04, 8.585], [3.148, 5.382, 3.372], [9.154, 6.09, 2.745], [11.579, 10.361, 5.859], [9.704, 4.237, 11.25], [11.44, 5.885, 2.797], [3.324, 8.451, 6.239], [3.697, 0.362, 3.086], [5.865, 10.266, 1.855], [8.549, 1.317, 6.867], [8.528, 11.014, 1.601], [6.742, 7.024, 1.359], [1.1, 11.646, 3.569], [9.615, 6.351, 6.359], [3.184, 8.164, 10.011], [4.617, 8.763, 8.217], [10.025, 11.026, 9.725], [4.331, 7.128, 4.362], [6.457, 6.676, 5.255], [3.687, 7.581, 0.52], [3.576, 5.385, 1.089], [7.899, 3.996, 9.778], [0.281, 6.484, 0.677], [7.268, 1.808, 10.491], [8.143, 6.165, 8.293], [7.739, 11.411, 10.025], [8.745, 7.599, 10.046], [0.037, 3.794, 3.667], [0.169, 2.592, 6.955], [8.794, 3.988, 1.654], [8.31, 1.439, 4.594], [8.364, 5.251, 4.738], [3.723, 2.04, 11.29], [11.234, 0.2, 1.267], [8.462, 3.544, 7.585], [10.642, 4.443, 7.37], [5.145, 1.404, 9.536], [2.042, 10.412, 1.059], [3.016, 5.217, 7.589], [1.817, 10.187, 6.97]]}}, "structure_relaxed_by_dft": {"cubic_cell_side_angstrom": 11.819, "positions_angstrom": {"H": [[3.033, 1.285, 6.083], [2.529, 1.071, 8.381], [3.062, 11.399, 10.144], [2.851, 2.905, 8.036], [6.101, 4.453, 3.036], [6.38, 10.85, 4.802], [3.949, 0.83, 0.476], [8.817, 0.127, 4.105], [11.352, 8.659, 2.153], [4.287, 5.963, 7.272], [3.904, 0.141, 4.559], [11.361, 8.81, 11.54], [5.712, 6.349, 10.036], [1.591, 0.458, 4.781], [5.238, 1.495, 6.104], [8.465, 10.528, 0.187], [5.795, 2.34, 1.674], [0.862, 0.436, 9.279]], "N": [[10.251, 1.277, 0.337], [0.592, 11.128, 0.35], [9.532, 8.959, 4.002], [6.872, 8.299, 4.506], [0.292, 0.912, 2.546], [3.532, 3.567, 7.663], [10.134, 10.907, 2.034], [1.87, 5.363, 6.315], [5.194, 11.807, 2.388], [7.853, 0.755, 1.688], [7.443, 10.089, 2.523], [0.074, 10.36, 4.109], [2.942, 1.974, 2.999], [8.286, 7.455, 2.098], [2.451, 11.091, 2.595], [6.713, 1.783, 4.017]], "Si": [[10.744, 9.666, 3.044], [5.982, 10.233, 11.309], [6.558, 4.697, 1.631], [6.143, 9.546, 5.522], [3.034, 0.316, 7.196], [5.607, 2.565, 5.13], [11.341, 1.0, 8.967], [1.229, 9.279, 9.079], [7.302, 11.482, 7.742], [6.376, 1.237, 2.439], [1.776, 4.897, 11.618], [1.557, 3.815, 5.513], [5.02, 11.263, 8.066], [6.484, 7.955, 11.036], [9.548, 3.303, 3.824], [1.753, 8.116, 1.485], [3.43, 3.184, 4.217], [11.732, 10.107, 10.904], [6.479, 4.275, 6.489], [1.441, 7.049, 3.64], [9.794, 8.774, 5.72], [1.325, 2.306, 2.281], [7.994, 8.677, 3.294], [5.025, 3.86, 0.132], [5.761, 4.802, 9.991], [10.458, 6.391, 10.936], [5.173, 3.386, 8.24], [8.049, 9.383, 7.116], [11.691, 7.818, 7.811], [11.67, 5.867, 9.031], [8.605, 1.849, 0.614], [2.141, 5.934, 9.607], [1.471, 7.068, 6.056], [11.097, 2.291, 10.95], [3.617, 10.348, 11.065], [1.474, 2.632, 11.755], [10.799, 0.692, 6.66], [4.955, 8.198, 2.344], [6.525, 7.616, 7.462], [9.753, 9.008, 8.64], [3.153, 5.39, 3.341], [9.195, 6.137, 2.741], [11.566, 10.371, 5.844], [9.751, 4.24, 11.225], [11.477, 5.892, 2.786], [3.383, 8.476, 6.249], [3.676, 0.355, 3.115], [5.828, 10.268, 1.874], [8.579, 1.347, 6.839], [8.506, 10.993, 1.584], [6.741, 7.042, 1.343], [1.093, 11.607, 3.572], [9.638, 6.426, 6.393], [3.143, 8.17, 9.981], [4.643, 8.781, 8.239], [9.982, 10.995, 9.755], [4.363, 7.105, 4.339], [6.469, 6.679, 5.277], [3.786, 7.56, 0.445], [3.592, 5.38, 1.066], [7.939, 3.993, 9.764], [0.311, 6.456, 0.659], [7.277, 1.831, 10.484], [8.136, 6.221, 8.313], [7.713, 11.409, 10.04], [8.657, 7.594, 10.133], [0.04, 3.795, 3.665], [0.189, 2.644, 6.979], [8.804, 4.01, 1.626], [8.339, 1.451, 4.565], [8.434, 5.33, 4.729], [3.728, 1.955, 11.341], [11.22, 0.187, 1.278], [8.479, 3.564, 7.547], [10.656, 4.5, 7.368], [5.144, 1.402, 9.548], [2.047, 10.398, 1.05], [3.045, 5.209, 7.599], [1.814, 10.197, 6.947]]}}, "run_times": ["melt and quenches on learned NEPs in LAMMPS, and an anneal on PET-MAD-S 1.6, 6 runs (113 to 114 atoms): 5,724 to 7,188 s each on 4 vCPUs (AMD EPYC).", "r²SCAN+rVV10 relaxation in VASP, 6 runs (113 to 114 atoms): 488 to 1,076 s each on 16 vCPUs (AMD EPYC, Intel Xeon).", "r²SCAN response to a field in VASP, with no result, 2 runs: 124 to 162 s each on 16 vCPUs (AMD EPYC).", "r²SCAN+rVV10 elastic constants in VASP, 6 runs (113 to 114 atoms): 1,328 to 3,976 s each on 16 vCPUs (AMD EPYC).", "HSE06 levels in VASP, 4 runs (113 to 114 atoms): 105 to 191 s each on 16 vCPUs (AMD EPYC).", "r²SCAN optical spectrum in VASP, 4 runs (113 to 114 atoms): 715 to 962 s each on 16 vCPUs (AMD EPYC).", "r²SCAN response to a field in VASP, 2 runs (113 to 114 atoms): 2,896 to 3,260 s each on 16 vCPUs (AMD EPYC).", "r²SCAN+rVV10 force constants in VASP, 2 runs (113 to 114 atoms): 621 to 831 s each on 16 vCPUs (AMD EPYC, Intel Xeon)."]}